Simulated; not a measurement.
{"formula": "Y2Pd4InSn", "space_group": "P-3m1", "property": "Bader charges", "method": {"name": "r²SCAN, with Bader's analysis of the density", "program": "our DFT code", "known_error": "In our tests on over 100 crystals, our DFT code's and VASP's mean charges of an element differed by 0.01 e in the median, and by about 0.3 e at most, in perchlorates, where our DFT code's match a calculation with all the electrons."}, "notes": ["A Bader charge is not an oxidation state: in a salt it's usually smaller, and in an alloy it also counts how the atoms share the space.", "Our own script averages the atoms' charges, and gives any maximum of the density on a bond between two like atoms of a non-metal or metalloid to those atoms.", "Electrons between the atoms, as in an electride, count as an atom's unless the density has a maximum there.", "The values leave out spin–orbit coupling."], "structure": {"cell": {"a": 4.567, "c": 8.93}, "sites": [["Y", "2d", "1/3", "2/3", 0.2498], ["Pd", "2d", "1/3", "2/3", 0.5861], ["Pd", "2d", "1/3", "2/3", 0.9162], ["In", "1a", 0, 0, 0], ["Sn", "1b", 0, 0, 0.5]], "relaxed_in": "r²SCAN", "starting_structure": "a calculated one from the Open Quantum Materials Database"}, "values": {"mean_charges_e": {"Y": 1.78, "Pd": -1.0, "In": 0.29, "Sn": 0.13}, "mean_basin_volumes_Å3": {"Y": 15.3, "Pd": 21.9, "In": 20.4, "Sn": 22.6}}, "ground_state": {"method": "r²SCAN", "program": "our DFT code", "energy_above_hull_meV_per_atom": 1, "magnetic_order": "none"}, "run_times": {"this_property": ["Our DFT code, r²SCAN single point with Bader charges (8 atoms, 726 k-points): 28 s on 4 vCPUs (AMD EPYC)."]}}